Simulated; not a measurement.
{"formula": "BaMg2Ga2N4", "space_group": "Cm", "property": "elastic stiffness", "method": {"name": "r²SCAN, from the stresses under strains of about 1% with the atoms relaxed, at 0 K", "program": "dft", "known_error": "In our tests of r²SCAN on semiconductors and insulators without moments, the bulk modulus was typically 6% from the measured one (167 crystals), and the shear modulus 4%, mostly too high (57)."}, "notes": ["The constants are the independent ones, in Voigt's notation, with x along a and y in the plane of a and b.", "The first three moduli are a polycrystal's, as Hill's means of Reuss's and Voigt's bounds, and they give the sound speeds and the Debye temperature. The hydrostatic bulk modulus is a single crystal's, in the limit of zero pressure. The minimum conductivity is Cahill's estimate of what vibrations alone would carry in the same solid fully disordered, at high temperature, and isn't the crystal's.", "An elastically stable crystal can still have unstable vibrations.", "The remaining notes are on the crystal's structure and ground state.", "The gap in r²SCAN is typically 20 to 30% too narrow, by our tests."], "structure": {"cell": {"a": 11.835, "b": 3.412, "c": 8.397, "beta": 134.81}, "sites": [["Ba", "2a", 0, 0, 0], ["Mg", "2a", 0.1766, 0, 0.5504], ["Mg", "2a", 0.636, 0, 0.8142], ["Ga", "2a", 0.3692, 0, 0.1799], ["Ga", "2a", 0.813, 0, 0.4547], ["N", "2a", 0.2498, 0, 0.8574], ["N", "2a", 0.3962, 0, 0.6272], ["N", "2a", 0.5958, 0, 0.3595], ["N", "2a", 0.7859, 0, 0.1969]], "relaxed_in": "r²SCAN", "starting_structure": "a calculated one, made by putting other elements into a structure from the Materials Project or the Crystallography Open Database and relaxing it with the learned potential PET-OMat"}, "values": {"bulk_modulus_GPa": 129, "shear_modulus_GPa": 81.9, "young_modulus_GPa": 203, "poisson_ratio": 0.24, "elastically_stable": true, "elastic_constants_GPa": {"C11": 214, "C12": 79.5, "C13": 79.7, "C22": 256, "C23": 80.9, "C33": 213, "C44": 85.2, "C55": 92.7, "C66": 88.1, "C15": 7.6, "C25": 1.5, "C35": -10.2, "C46": -2.5}, "density_g_per_cm3": 5.27, "hydrostatic_bulk_modulus_GPa": 128, "bulk_modulus_bounds_GPa": [128, 129], "shear_modulus_bounds_GPa": [81.1, 82.7], "universal_anisotropy_index": 0.11, "bulk_over_shear_modulus": 1.57, "young_moduli_along_x_y_z_GPa": [172, 212, 170], "linear_compressibilities_along_x_y_z_per_TPa": [2.82, 2.14, 2.83], "longitudinal_sound_speed_km_per_s": 6.72, "transverse_sound_speed_km_per_s": 3.94, "mean_sound_speed_km_per_s": 4.37, "debye_temperature_K": 549, "minimum_lattice_thermal_conductivity_W_per_m_K": 1.4}, "ground_state": {"method": "r²SCAN", "program": "dft", "energy_above_hull_meV_per_atom": 0, "magnetic_order": "none"}, "run_times": {"this_property": ["r²SCAN relaxation in a fixed cell for the elastic constants, 9 runs (9 atoms, 160 k-points): from 9 s (3 steps) to 20 s (5 steps) on 16 vCPUs (AMD EPYC), summing to 2.3 min."]}}